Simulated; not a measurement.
{"formula": "Sc3Zr3In", "space_group": "P6_3/m", "property": "magnetic moments under pressure", "method": {"name": "r²SCAN, from cells of slightly less and more volume with the shape and atoms relaxed, at 0 K", "program": "dft", "known_error": "In our tests of r²SCAN on three strongly magnetic metals, the net moment's fall with pressure was within 12% of the measured one in two of them, but three times too small in YFe₂, and in 29 crystals whose d ln m/d ln V was 1 or more, another meta-GGA found no magnetic order in half, and typically differed by a factor of two in the rest."}, "caution": "The crystal's structure or ground state is in some doubt; see the notes after the results.", "values": {"log_moment_slope_with_log_volume": 2.24, "hydrostatic_bulk_modulus_GPa": 74.2}, "structure": {"cell": {"a": 8.59, "c": 5.148}, "sites": [["Sc", "6h", 0.4733, 0.0984, 0.25], ["Zr", "6h", 0.0624, 0.8264, 0.25], ["In", "2c", "1/3", "2/3", 0.25]], "relaxed_in": "r²SCAN", "starting_structure": "a calculated one from the Alexandria database"}, "ground_state": {"method": "r²SCAN", "program": "dft", "energy_above_hull_meV_per_atom": 83, "magnetic_order": "antiferromagnetic", "kind_of_order_is_decided_in_this_method": false}, "notes_on_the_results": {"notes": ["With 2% less and more volume (steps of 0.02 in ln V), and the shape and atoms relaxed, in the same magnetic order, the pressure changes by +1.54 and −1.43 GPa, which is a bulk modulus of 74.2 GPa. Each 1% of volume changes a by 0.33% and c by 0.34%.", "The integral of the spin density's size, which is 0.29 μB per atom, changes by −4.38% when squeezed and by +4.60% when stretched, so d ln m/d ln V is 2.24.", "The remaining notes are on the crystal's structure and ground state.", "The magnetic order is undecided, since the lowest states are too close to rank with confidence. DFT often gives a metal weak moments that the real one lacks, so this one's may not be real."]}, "run_times": {"this_property": ["r²SCAN relaxation in a fixed cell, 9 runs (28 atoms, 144 k-points, spin-polarised): from 3.3 min (2 steps) to 8.4 min (4 steps) on 16 vCPUs (Intel Xeon), summing to 53 min."]}}